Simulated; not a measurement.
{"formula": "Ru2CrAl", "space_group": "P4/mmm", "property": "orbital make-up of the electronic states", "method": {"name": "r²SCAN, with Löwdin's projections of the states", "program": "our DFT code", "known_error": "In our tests on 61 crystals, our DFT code and VASP agreed within 0.05 eV on a centre and 1 point on a share nine times in ten, but another choice of orbitals often changes a share by 10 to 60% of itself, and typically moves a centre by 0.1 eV, or by 0.3 for an early metal's d and 0.7 for a metal's p."}, "notes": ["Our DFT code projects the states on free atoms' orbitals, made orthogonal by Löwdin's method, and our own script averages over energy, so counts and shares are approximate.", "A shell's centre is the mean energy of the middle 80% of its filled states, over all its element's atoms, and its marks are the means around their 10% and 90% points. Its count includes its share of the bonds, so a formally empty shell has one too.", "Energies are from the Fermi level, and states are counted down to −12 eV, or −17 for Cr 3d and Al 3p. A shell may have gaps between its marks, so its centre is a mean and needn't be a level. Weight in a distant band can pull a mark far out, and the centre too.", "Densities of states are of both spins, and are converged to about 5%, except beside narrow peaks and in dips. Those at the Fermi level are averaged over about 0.1 eV, so beside a steep edge they take in its tail.", "The rest of the states lies in shells that aren't named, such as most elements' outer s, or in no orbital, as between the atoms. Most metals' empty p shells aren't projected on, so their neighbours' counts and shares take in part of that weight.", "The remaining notes are on the crystal's structure and ground state.", "r²SCAN puts the magnetic metals Cr, Fe and Co too low in energy beside many of their compounds, so one that has been made can seem unstable, most of all where that element is among its competing phases.", "r²SCAN can give a metal moments that are too large, or that the real one lacks, and can choose the wrong order."], "structure": {"cell": {"a": 4.217, "c": 2.973}, "sites": [["Ru", "2e", 0, 0.5, 0.5], ["Cr", "1a", 0, 0, 0], ["Al", "1c", 0.5, 0.5, 0]], "relaxed_in": "r²SCAN", "starting_structure": "a calculated one from the Open Quantum Materials Database"}, "values": {"filled_shells": {"Ru 4d": {"electrons_per_atom": 7.4, "centre_eV": -2.48, "lower_mark_eV": -4.7, "upper_mark_eV": -0.6}, "Cr 3d": {"electrons_per_atom": 4.8, "centre_eV": -2.2, "lower_mark_eV": -4.5, "upper_mark_eV": -0.3}, "Al 3p": {"electrons_per_atom": 2.1, "centre_eV": -3.49, "lower_mark_eV": -6.2, "upper_mark_eV": -0.9}}, "states_at_the_fermi_level_per_eV_per_atom": 0.94, "mean_states_per_eV_per_atom_in_ranges_from_the_fermi_level": {"−1.5 to 0 eV": 1.17, "−0.3 to 0 eV": 1.07, "0 to 0.3 eV": 0.71, "0 to 1.5 eV": 0.5}, "shares_at_the_fermi_level_percent": {"Ru 4d": 47, "Cr 3d": 41, "Al 3p": 5, "the rest": 6}, "states_at_the_fermi_level_per_eV_per_atom_of_its_element": {"Ru 4d": 0.89, "Cr 3d": 1.56, "Al 3p": 0.2}}, "ground_state": {"method": "r²SCAN", "program": "our DFT code", "energy_above_hull_meV_per_atom": 44, "magnetic_order": "antiferromagnetic"}, "notes_on_the_results": {"notes": ["Within 1.5 eV of the Fermi level the density of states, per eV and atom and averaged over about 0.1 eV, is highest (1.38) at −0.30 eV. Within 1.5 eV of the Fermi level it is lowest (0.37) at +0.75 eV.", "The remaining notes are on the crystal's structure and ground state.", "The crystal lies 44 meV per atom above another structure of this formula, one from OQMD in space group P4/mmm too but with its atoms arranged differently."]}, "run_times": {"this_property": ["Our DFT code, r²SCAN single point with density of states (8 atoms, 9×9×9 k-mesh, 16×16×16 k-mesh for the density of states, spin-polarised): 24 s on 16 vCPUs (Intel Xeon)."]}}